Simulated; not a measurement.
{"formula": "RbTlSiSeS2", "space_group": "C2/m", "property": "relaxed structure and formation energy", "method": {"name": "r²SCAN+rVV10", "program": "our DFT code"}, "notes": ["A learned potential took the relaxation's first steps, and DFT finished it. No distortion of lower symmetry was looked for, except any that an order of spins or orbitals brings, so the crystal may be unstable against one.", "The values with spin–orbit coupling rest on a further run, with no atom moved. All the others leave it out. In our tests on six compounds, our DFT code and VASP differed by 0.01 eV per atom on average in the coupling's effect on the formation energy.", "The hull is built from a list of measured and predicted phases of these elements, in the same method. Most of those were relaxed by a learned potential and then loosely by DFT, which in a few left the potential's cell as it was.", "Without spin–orbit coupling, which lowers free atoms of Tl, Pb, Bi and Po, the cohesive energy is too high.", "A label such as S1 counts that element's sites, in the structure's order.", "Our list of phases has no other structure of this formula, so none was compared.", "The gap in r²SCAN+rVV10 is typically 20 to 30% too narrow, by our tests."], "structure": {"cell": {"a": 13.039, "b": 6.767, "c": 9.55, "beta": 125.17}, "sites": [["Rb", "4i", 0.2158, 0, 0.8345], ["Tl", "4i", 0.4018, 0, 0.6076], ["Si", "4i", 0.1127, 0, 0.1782], ["Se", "4i", 0.1068, 0, 0.4069], ["S", "4g", 0, 0.2387, 0], ["S", "4i", 0.2933, 0, 0.2364]], "relaxed_in": "r²SCAN+rVV10", "before_relaxation": {"source": "a calculated one from the Open Quantum Materials Database", "space_group": "C2/m", "cell": {"a": 13.61, "b": 6.866, "c": 9.853, "beta": 126.52}, "sites": [["Rb", "4i", 0.2046, 0, 0.8263], ["Tl", "4i", 0.4013, 0, 0.6008], ["Si", "4i", 0.1129, 0, 0.174], ["Se", "4i", 0.1151, 0, 0.4047], ["S", "4g", 0, 0.2373, 0], ["S", "4i", 0.2878, 0, 0.2298]]}}, "values": {"formation_energy_eV_per_atom": -0.97, "energy_above_hull_meV_per_atom": 2, "cohesive_energy_eV_per_atom": 3.78, "band_gap_eV": 2.43, "gap_is_direct": false, "least_direct_gap_eV": 2.74, "density_g_per_cm3": 4.45, "volume_Å3_per_atom": 28.7, "magnetic_order": "none", "formation_energy_with_spin_orbit_eV_per_atom": -0.946, "band_gap_with_spin_orbit_eV": 2.36, "least_direct_gap_with_spin_orbit_eV": 2.57, "dimensions_of_bonding": 3, "is_polar": false, "nearest_neighbours_Å": {"Si–S": 2.09, "Si–Se": 2.23, "Tl–S": 2.97, "Rb–S": 3.36}, "neighbours": {"Rb": "5 S (1 at 3.36, 2 at 3.44 and 2 at 3.55 Å) and 2 Se at 3.44 and 3.47 Å [2 more S at 4.26 Å]", "Tl": "2 S at 2.97 and 3.35 Å and 3 Se (1 at 3.16 and 2 at 3.39 Å) [2 more S at 3.64 Å]", "Si": "3 S (1 at 2.09 and 2 at 2.19 Å) and 1 Se at 2.23 Å [SiS₃Se tetrahedron, angles 95 to 114°]", "Se": "1 Si at 2.23 Å, 3 Tl (1 at 3.16 and 2 at 3.39 Å) and 2 Rb at 3.44 and 3.47 Å", "S1": "2 Si at 2.19 Å (85° apart) and 2 Rb at 3.55 Å", "S2": "1 Si at 2.09 Å, 2 Tl at 2.97 and 3.35 Å and 3 Rb (1 at 3.36 and 2 at 3.44 Å)"}, "shortest_distances_of_other_pairs_Å": {"Si–Si": 2.95, "Tl–Si": 3.64}, "lowest_mixture_of_other_formulas": [{"formula": "Rb2Si2S5", "space_group": "C2/c", "share_of_atoms": 0.375, "formation_energy_eV_per_atom": -1.181, "structure_is_by_analogy": true}, {"formula": "Tl4SiSe4", "space_group": "C2/c", "share_of_atoms": 0.375, "formation_energy_eV_per_atom": -0.532, "structure_is_from": "the Materials Project"}, {"formula": "Rb2SiS3", "space_group": "C2/m", "share_of_atoms": 0.25, "formation_energy_eV_per_atom": -1.32, "structure_is_from": "the Materials Project"}], "energy_above_that_mixture_meV_per_atom": 2}, "notes_on_the_results": {"notes": ["Through its 3 Se and 2 S, Tl shares edges with 3 Tl and 1 Si, and corners with 2 Tl (Tl–Se–Tl 176°) and 3 Si. Through its 1 Se and 3 S, Si shares edges with 1 Tl and 1 Si, and corners with 3 Tl. That count leaves out Rb.", "The formation energy is relative to bcc Rb, hcp Tl, diamond Si, trigonal Se and orthorhombic S₈.", "No moments survive from a start with parallel spins.", "The band gap is indirect, from the zone-boundary point k = (0.5, 0.5, 0) to a point near k = (0.01, 0, −0.4). The least direct gap lies at the zone-boundary point k = (0.5, 0.5, 0). Here k is in the reciprocal axes of the conventional cell."], "on_the_method": {"known_error": "On compounds with a large volume per atom in our tests, it missed measured formation enthalpies by 0.06 eV per atom and volumes by 1.7% on average. Its competing phases and elements may have used any of our builds. Put on one zero, their energies agreed within 0.13 meV per atom in nine of ten, but about one magnetic run in fifty ended in another state."}}, "run_times": {"relaxation_and_ground_state": ["The learned potential PET-MAD, first guess at the structure, which DFT may not use (12 atoms): 12 s on 4 vCPUs (Intel Xeon).", "Our DFT code, r²SCAN+rVV10 single point, 2 runs (12 atoms): 8 s (18 k-points) and 18 s (30 k-points, spin-polarised) on 4 vCPUs (AMD EPYC).", "Our DFT code, r²SCAN+rVV10 single point (12 atoms, 120 k-points): 8 s on 16 vCPUs (AMD EPYC).", "Our DFT code, r²SCAN+rVV10 relaxation (12 atoms, 30 k-points, 9 steps): 12 s on 16 vCPUs (AMD EPYC).", "Our DFT code, r²SCAN+rVV10 single point with band energies, 3 runs (12 atoms, 36 k-points): from 6 s (bands at 70 k-points) to 8 s (bands at 27 k-points) on 16 vCPUs, summing to 21 s.", "Our DFT code, r²SCAN+rVV10+SOC single point with band energies (12 atoms, 18 k-points, bands at 14 k-points): 8 s on 16 vCPUs (AMD EPYC).", "Together these used 16 vCPU-minutes."]}}